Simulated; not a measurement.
{"fragment": "CH3CCH2", "formula": "C3H5", "face": "δ-Ni₂Si(100)", "about": "Part of a network of reactions for the thermal atomic layer deposition of Ni2Si on itself. The slab was cut from the crystal at rev-vdW-DF2's lattice (a = 5.016, b = 3.715, c = 7.040 Å), and is 6.9 Å thick, with its lowest 44% of atoms held and Ni outermost. In rev-vdW-DF2 it had the lowest surface energy, by only 1 to 3%, of 57 endings of 9 low-index faces that aren't polar, each in its smallest cell, at chemical potentials midway between those of the film's equilibria with its two neighbouring solids. In rev-vdW-DF2's tests of this slab with Cl, CO and an adatom, a finer k-mesh than the energies' moved an energy of adsorption by up to 0.007 eV (0.5%), a wider cell (where the site was the same) by 0.009 eV (0.7%), and more held layers by 0.07 eV (5.0%), where the percentages are of those energies' mean size. The film is taken to be this form of the crystal, though it may grow in another, or be amorphous.", "method": "Plane-wave PAW DFT. rev-vdW-DF2 made the structures and vibrations, from starts that learned potentials proposed, and r²SCAN+rVV10, optB88-vdW and RPBE are single points on those structures. optB88-vdW is close kin to rev-vdW-DF2, so their agreement shows little, and RPBE has no dispersion, so it binds large fragments too weakly. A star marks what is adsorbed. Each fragment is alone in its cell on a clean face, where a film that grows is crowded and rough. Energies are electronic, with no zero-point energy unless they say so. The slab is Ni48Si24, with its lowest 32 atoms held, in a cell of 1.05 nm² by 22.5 Å, with a dipole correction. Its k-mesh is 2×2 shifted for structures and 3×3 for energies, which are extrapolated from a Gaussian smearing of 0.2 eV. Each energy had a search for lower electronic states. rev-vdW-DF2's also tested for a magnet, and the other methods have spin only where it found one. Free molecules and solids were relaxed in rev-vdW-DF2 too, in cells and meshes of their own, and each method has one cutoff for them and the slab. Atoms count as bonded within 1.22 times the sum of their covalent radii plus 0.1 Å, and hollows of different stacking aren't told apart. Wavenumbers are with the slab held still, so by the reduced mass the stretch of a bond to one of its atoms is too low, by up to about half where that atom is much the lighter.", "search": "The learned potential PET-MAD relaxed 112 starts, which were made by docking it at random sites. It then tried 64 changes to the lowest. Another learned potential relaxed 144 more starts. DFT relaxed 5 of the proposed structures.", "known_errors": ["Against 9 binding energies of H, O and small molecules on Ru, Rh and Ir, derived from measurements, the mean absolute error was 0.33 eV (29% of the mean size) in rev-vdW-DF2, 0.49 (43%) in r²SCAN+rVV10, 0.33 (29%) in optB88-vdW and 0.29 (25%) in RPBE. In rev-vdW-DF2, all of them were too strong. RPBE's error is mostly that of NH₃ and two alkanes, which it binds too weakly or not at all. In rev-vdW-DF2, 7 differences between them of over 0.2 eV (0.61 on average) were 25% off, and 100% had the right sign. So rev-vdW-DF2 missed our pass mark (0.2 eV and 25%, with differences under 50% off and 85% right in sign). Trends between faces are barely tested. No measured case had a halogen, a precursor or a large ligand, or was on Mo or a compound.", "A random 75 early fragments were searched again, about three times as hard and from another seed. In rev-vdW-DF2 that found a state over 0.1 eV lower (3% of a mean formation energy) in 6 of them, by at most 0.8 eV. The larger ones among them had had about 50 to 65 starts on PET-MAD, where later ones have 112."], "formation_energy_eV": {"reaction": "3 CH4(g) → CH3CCH2* + 3.5 H2(g)", "rev-vdW-DF2": 2.32, "r²SCAN+rVV10": 2.52, "optB88-vdW": 2.31, "RPBE": 3.35, "range": "1.04 eV, 40% of their mean size (0.21 eV without RPBE)", "signs": "agree"}, "in_rev-vdW-DF2": {"bonded": "C to 1 Ni; C to 1 Ni and 1 Si", "bonds_to_the_slab_Å": {"C1–Ni(s)": [2.1], "C4–Si(s)": [1.91], "C4–Ni(s)": [2.08]}, "own_bonds_Å": {"C1–H2": 1.1, "C1–H3": 1.09, "C1–C4": 1.4, "C4–C5": 1.51, "C5–H6": 1.1, "C5–H7": 1.1, "C5–H8": 1.1}, "bader_charge_e": -0.74, "bader_charges_e": {"C1": -0.13, "H2": 0.03, "H3": 0.03, "C4": -0.72, "C5": 0.03, "H6": 0.0, "H7": 0.01, "H8": 0.01}, "work_function_eV": {"clean": 4.95, "with_it": 4.62}, "d_band_centre_of_the_bonded_atoms_when_clean_eV": -1.33, "largest_move_of_a_slab_atom_Å": 0.12, "wavenumbers_cm-1": "100 125 163 202 269 321 426 495 683 872 897 967 988 1134 1304 1342 1413 1421 1448 2921 2973 2977 3012 3052", "poses_and_their_eV_above_it_on_the_structures_mesh": [["C to 1 Ni; C to 1 Ni and 1 Si", 0.0], ["C to 1 Ni; C to 2 Ni", 0.12], ["C to 1 Ni; C to 1 Ni and 1 Si", 0.14], ["C to 1 Ni; C to 2 Ni", 0.16], ["C to 1 Ni (×2); C to 2 Ni and 1 Si; H to 1 Ni", 0.4]], "structure_Å": "C1 0.00 0.00 1.82; H2 0.47 0.20 2.79; H3 -0.80 0.69 1.54; C4 0.11 -1.28 1.26; C5 0.74 -2.37 2.10; H6 0.97 -3.27 1.52; H7 0.02 -2.66 2.88; H8 1.66 -2.03 2.59; Ni(s) 1.19 0.06 0.10; Si(s) -0.43 -1.61 -0.54"}, "run_times": ["a search for a fragment's poses with the learned potential PET-MAD (80 atoms): 587 s on 16 vCPUs (Intel Xeon).", "relaxations with a learned potential, and not DFT (80 atoms): 24 s on one shared H100.", "rev-vdW-DF2 relaxation of a slab, 6 runs (72 to 80 atoms): 23 to 188 s each on 16 vCPUs (AMD EPYC, Intel Xeon).", "rev-vdW-DF2 single point on a slab, with a search for lower electronic states, 3 runs (72 to 80 atoms): 21 to 877 s each on 16 vCPUs (AMD EPYC, Intel Xeon).", "r²SCAN+rVV10 single point on a slab, with a search for lower electronic states, 2 runs (72 to 80 atoms): 89 to 115 s each on 16 vCPUs (AMD EPYC).", "optB88-vdW single point on a slab, with a search for lower electronic states, 2 runs (72 to 80 atoms): 32 to 64 s each on 16 vCPUs (AMD EPYC, Intel Xeon).", "RPBE single point on a slab, with a search for lower electronic states, 2 runs (72 to 80 atoms): 26 to 28 s each on 16 vCPUs (AMD EPYC).", "rev-vdW-DF2 force constants of an adsorbate by finite differences in the DFT code, 2 runs (80 atoms): 892 to 1,760 s each on 16 vCPUs (Intel Xeon)."]}